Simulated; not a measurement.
{"formula": "BaFe2CmO5", "space_group": "P4/mmm", "property": "magnetic ground state among collinear orders", "method": {"name": "r²SCAN+U (U = 2.5 eV on Fe)", "program": "dft", "known_error": "On oxides and halides with a U in our tests, it told rightly whether a magnet has a net moment or is an antiferromagnet in 158 of 184, missed measured ordered moments by 0.3 μB on average, and gave an order to 10 of 11 that really have none."}, "notes": ["The moments are spins alone, and a site's is that within a sphere whose radius is about 0.4 of its atom's shortest bond.", "The values with spin–orbit coupling rest on a further run, with no atom moved and the spins started along c. All the others leave it out.", "Nearly all the compounds of Cm from which the hull is built are copies of like elements' compounds, so a missing competing phase is likelier than usual.", "In our tests on oxides, the gap in r²SCAN with a U missed measured ones by 0.5 eV on average, and was about as often too wide as too narrow."], "caution": "Some of these results are doubtful; see the notes after them.", "values": {"magnetic_order": "antiferromagnetic", "kind_of_order_is_decided_in_this_method": true, "net_moment_μB_per_formula_unit": 0.0, "site_moments_μB": {"Fe": [3.69, -3.69], "Cm": [6.51, -6.51]}, "with_spin_orbit": {"sizes_of_spin_moments_μB": {"Fe": 3.69, "Cm": 6.33}}, "without_it_on_the_same_k_points": {"sizes_of_spin_moments_μB": {"Fe": 3.69, "Cm": 6.51}}, "list_of_orders": [{"order": "spins opposed in half of the Cm–Fe pairs at 3.34 Å, none of the Fe–Fe pairs at 3.60 Å, all at 3.98 Å and none at 4.02 Å", "energy_meV_per_magnetic_atom": -91}, {"order": "the ground state's order (spins opposed in half of the Cm–Fe pairs at 3.34 Å, none of the Fe–Fe pairs at 3.60 Å, all at 3.98 Å and all at 4.02 Å)", "energy_meV_per_magnetic_atom": -89}, {"order": "spins opposed in half of the Cm–Fe pairs at 3.34 Å, all of the Fe–Fe pairs at 3.60 Å, all at 3.98 Å and none at 4.02 Å", "energy_meV_per_magnetic_atom": -74}, {"order": "Cm opposed to Fe (spins opposed in all of the Cm–Fe pairs at 3.34 Å, none of the Fe–Fe pairs at 3.60 Å, none at 3.98 Å and none at 4.02 Å)", "energy_meV_per_magnetic_atom": -29}, {"order": "parallel spins", "energy_meV_per_magnetic_atom": 0}]}, "structure": {"cell": {"a": 3.969, "c": 7.553}, "sites": [["Ba", "1a", 0, 0, 0], ["Fe", "2h", 0.5, 0.5, 0.2664], ["Cm", "1b", 0, 0, 0.5], ["O", "1c", 0.5, 0.5, 0], ["O", "4i", 0, 0.5, 0.303]], "relaxed_in": "r²SCAN+U (U = 2.5 eV on Fe)", "starting_structure": "a calculated one, made by putting other elements into a structure from the Materials Project or the Crystallography Open Database, with its cell estimated from like compounds, by learned potentials and a fit to DFT's volumes"}, "ground_state": {"method": "r²SCAN+U", "program": "dft", "energy_above_hull_meV_per_atom": 17}, "notes_on_the_results": {"notes": ["By their coarse meshes of k-points, the list's energies can be several meV off.", "The crystal lies 17 meV per atom above another structure of this formula, one built by analogy with a form of BaNdFe₂O₅, in space group Pmma.", "The lowest calculated mixture of competing phases rests on the fitted energy of Fe, with which that metal's compounds are usually off by 0.1 eV for each of its atoms, and seldom by over 0.3. Alloys and other metal-rich compounds of Fe are left out in r²SCAN+U, and one of them might lower the mixture.", "Spins are opposed in half of the Cm–Fe pairs at 3.31 Å and in none of the Fe–Fe pairs at 3.53 Å. The pairs that O bridges at over 140° are Fe–O–Fe at 3.97 Å (164°) and 4.02 Å (180°), all opposed.", "This is the lowest state found from 14 collinear starts. The list's distances and energies, per Fe or Cm atom, are from rougher runs with fewer k-points, on the structure relaxed from parallel spins. With the two compared states relaxed and with the full k-points, this state lies 95 meV per Fe or Cm atom below parallel spins. The order that is lowest in the list has no final run to set against this one, so the pattern of the opposed spins is in doubt. The list leaves out further states, from −60 up. In the list, the states at −91, −29 and 0 are metals."]}}